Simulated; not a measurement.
{"formula": "HfPtSn", "space_group": "F-43m", "property": "relaxed structure and ground state", "method": {"name": "HSEsol", "program": "dft", "in_general": "The crystal is relaxed with density functional theory in a plane-wave PAW code, using HSEsol, a hybrid of PBEsol with a quarter of exact exchange at short range, with spin. DFT starts from a learned potential's guess (PET-MAD or PET-OMat) where that lies near the starting structure, and from the starting structure too where the guess goes far. A few collinear magnetic orders are tried wherever a moment survives, and the relaxation keeps the starting symmetry unless such an order lowers it. All this is at 0 K, for perfectly ordered crystals, without zero-point energy, spin–orbit coupling, a Hubbard U or long-range dispersion forces. Here r²SCAN relaxes each crystal first and searches its magnetic orders. HSEsol then relaxes it again on a coarser k-mesh, and its energy is corrected to the usual mesh by the change that r²SCAN shows between the two. In HSE06, where we tested it, that leaves an error of about 2 meV per atom in an insulator, and up to 20 in a metal. Where both functionals give a crystal no moments and a gap of over 0.15 eV, and r²SCAN shows that the coarser mesh displaces its structure, that is corrected in the same way.", "caveats": ["HSEsol keeps HSE06's screening length, which HSE06's authors chose partly by its agreement with 13 solids' measured band gaps, and this crystal may have been among them."]}, "values": {"volume_Å3_per_atom": 20.74, "density_g_per_cm3": 13.14, "formation_energy_eV_per_atom": -1.183, "band_gap_eV": 1.26, "least_direct_gap_eV": 2.47, "magnetic_order": "none"}, "structure": {"cell": {"a": 6.291}, "sites": [["Hf", "4a", 0, 0, 0], ["Pt", "4c", 0.25, 0.25, 0.25], ["Sn", "4b", 0.5, 0.5, 0.5]], "relaxed_in": "HSEsol", "starting_structure": "a calculated one from the Open Quantum Materials Database", "before_relaxation": {"space_group": "F-43m", "cell": {"a": 6.37}, "sites": [["Hf", "4a", 0, 0, 0], ["Pt", "4c", 0.25, 0.25, 0.25], ["Sn", "4b", 0.5, 0.5, 0.5]]}}, "notes_on_the_results": {"notes": ["Relaxed HfPtSn: space group F-43m, 3 atoms in the primitive cell, 20.74 Å³ per atom, 13.14 g/cm³", "Neighbours: Hf has 4 Pt at 2.72 Å and 6 Sn at 3.15 Å. Pt has 4 Sn at 2.72 Å and 4 Hf at 2.72 Å. Sn has 4 Pt at 2.72 Å and 6 Hf at 3.15 Å.", "Formation energy: −1.183 eV per atom, from hcp Hf (space group P6_3/mmc), fcc Pt (space group Fm-3m, ferromagnetic in the lowest state that our search found in HSEsol, unlike the real metal) and grey Sn (space group Fd-3m).", "Magnetism: no moments.", "r²SCAN had relaxed the crystal to 21.28 Å³ per atom.", "Band gap (HSEsol): 1.26 eV, indirect, from Γ to X. The least direct gap is 2.47 eV, at X. On this structure r²SCAN's gap is 1.09 eV, and its least direct gap is 2.21 eV."]}, "run_times": {"this_calculation": ["The learned potential PET-MAD, first guess at the structure, which DFT may not use (3 atoms): 14 s on 4 vCPUs (AMD EPYC).", "r²SCAN single point, 4 runs (3 atoms): from 4 s (5×5×5 k-mesh) to 5 s (864 k-points) on 4 vCPUs (AMD EPYC), summing to 19 s.", "r²SCAN relaxation (3 atoms, 5×5×5 k-mesh, 3 steps): 5 s on 4 vCPUs (AMD EPYC).", "HSEsol relaxation (3 atoms, 5×5×5 k-mesh, 5 steps): 29 s on 16 vCPUs (AMD EPYC).", "r²SCAN single point with band energies, 3 runs (3 atoms, 5×5×5 k-mesh): from 3 s (bands at 12 k-points) to 5 s (bands at 47 k-points) on 4 vCPUs (AMD EPYC), summing to 12 s.", "HSEsol single point (3 atoms, 6×6×6 k-mesh): 9 s on 16 vCPUs (Intel Xeon).", "Together these used 13 vCPU-minutes."]}}